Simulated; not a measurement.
{"material": "amorphous SiO₂/largely crystalline HfO₂ with an oxide layer of 50% P and 50% Tc", "family": "dipole layers between amorphous silica and largely crystalline hafnia", "design": {"dopant": "P", "codopant": "Tc", "share": 50}, "added_cations_1e14_per_cm2": {"P": 3.63, "Tc": 3.63}, "method": "Learned potentials made this structure. NEP89 quenched the two films, and PET-MAD relaxed them, and then, with every mass set to 25 u, melted the middle of the stack at 5000 K, held it at 3200 K for 4.5 ps, cooled it to 1400 K in 9 ps and then to 100 K, and relaxed it. r²SCAN at 500 eV (PAW, Γ point, dipole correction) then relaxed it for up to 12 steps, towards 0.12 eV/Å. Atoms tagged 0 stayed where the potentials put them, and those tagged 2 moved as one body. The undoped stacks' and crystalline oxides' values were calculated beforehand in the DFT code, with the same PAW files. A threshold shift is the vacuum step of a blank, which is the same stack with a layer of HfO₂, less this stack's. In trials with P alone, no chain of bonds joined the silica to the hafnia in 3 of 16 cells. The shift of such a cell is that of two separate faces with the oxide between them, and not of a bonded gate stack. In trials with Tc alone, no chain of bonds joined the silica to the hafnia in 8 of 11 cells. The shift of such a cell is that of two separate faces with the oxide between them, and not of a bonded gate stack.", "check_against_measurements": "This method missed its check: for six elements, differences between mean shifts were 0.32 V off, where 0.25 was allowed and predicting no change gives 0.44. That supports a large change's direction, and not its size. The other quantities are unchecked. No measured shift was compared for P. No measured shift was compared for Tc.", "limits": "There is no silicon channel, gate metal or fixed charge, and the layer was put at the interface by hand. The potentials have no explicit long-range electrostatics. PET-MAD's energies favour large dipoles more than r²SCAN's do, so it probably exaggerates differences between layers. The slab's free faces can set its gap. The melt's height is fixed by an assumed volume for each oxide, which the added thickness mostly repeats.", "note": "This is one small glass. Its step scatters from glass to glass by 0.6 to 1.2 V, depending on the layer, so only the mean of many is a prediction. A state's shares are as the DFT code divides it among the atoms, and another division would give other shares.", "zero_of_the_shifts": "The blank only adds HfO₂ to HfO₂, which should shift nothing, yet its vacuum step lies 0.26 ± 0.05 V from that of the stack with no layer, for an unknown cause. So the zero of these shifts is unsure by about that much, and those from the blank were mostly more negative than the measured ones.", "r2SCAN": {"vacuum_step_hafnia_less_silica_eV": -2.576, "slab_gap_eV": 0.469, "highest_filled_state_shares": {"Si": 0.0, "O": 0.93, "Hf": 0.02, "P": 0.05, "Tc": 0.0}, "lowest_empty_state_shares": {"Si": 0.0, "O": 0.46, "Hf": 0.03, "P": 0.0, "Tc": 0.51}, "threshold_shift_V": 1.724, "largest_force_left_eV_per_angstrom": 0.113, "dopants": {"P": {"effective_coordination_number": 3.85, "oxygen_bond_angstrom": 1.535, "share_of_its_oxygens_on_Si": 0.0, "share_of_its_oxygens_on_Hf": 0.8}, "Tc": {"effective_coordination_number": 4.16, "oxygen_bond_angstrom": 1.743, "share_of_its_oxygens_on_Si": 0.0, "share_of_its_oxygens_on_Hf": 0.47}}, "Si_O_Si_bridges": 48, "oxygens_on_one_Si": 0, "O_O_bonds": 0}, "structure_from_the_learned_potentials": {"cell_angstrom": [10.5, 10.5, 32.0], "elements": "Si O Si O O O O O O Si O O O O Si Si O Si O Si O O O O Si O Si Si O O Si O O Si Si Si O O O Si O Si O O O Si Si Si Si O O O O O O O O O O O Si Si O O Si O O Si O O O O O O O Hf Hf O O Hf O O O Hf O O Hf O Hf O O Hf O Hf O O Hf Hf O O Hf O O Hf O O O O Hf Hf Hf O O O O O Hf O Hf O O O O O O O O Hf Hf O O O Hf Hf Hf O O O O O O Hf Hf O O O O O O P Tc O Tc P O Tc O O O P O O O Tc O O O O O O O O O O P O", "tags": "00010100001101010001111001111001111101100101001000011001000111011110001111212111112121212121211111221211212122221112212222211211122122121222122211111111111111111111111111111111", "positions_angstrom": [[9.522, 5.212, 6.719], [1.116, 10.161, 7.93], [8.882, 2.516, 6.713], [1.524, 9.874, 11.976], [2.77, 6.05, 5.887], [8.248, 2.945, 12.688], [8.828, 3.955, 5.936], [6.67, 3.954, 9.286], [2.35, 8.626, 6.005], [1.227, 9.735, 6.34], [0.426, 7.529, 12.761], [9.155, 5.516, 12.776], [7.623, 1.512, 6.446], [4.588, 8.309, 10.346], [9.323, 7.994, 6.659], [3.396, 4.419, 9.463], [2.025, 3.406, 5.625], [4.542, 7.228, 9.17], [2.175, 1.933, 7.675], [2.68, 0.397, 11.456], [8.576, 1.189, 10.809], [0.771, 1.878, 9.82], [2.373, 1.925, 11.869], [5.944, 7.46, 8.351], [6.15, 8.318, 6.971], [4.078, 10.307, 12.012], [9.417, 7.06, 12.32], [10.277, 8.036, 9.723], [2.788, 0.308, 9.818], [8.635, 5.38, 8.087], [1.447, 2.0, 6.218], [7.395, 9.35, 10.761], [6.21, 2.098, 11.218], [7.232, 9.204, 12.383], [9.256, 4.052, 12.051], [1.343, 2.867, 11.022], [1.71, 0.561, 5.497], [4.284, 3.113, 9.775], [5.788, 8.516, 12.705], [3.375, 7.465, 6.455], [9.518, 6.581, 5.877], [7.558, 1.633, 12.019], [7.717, 8.217, 6.552], [4.254, 5.76, 9.809], [3.365, 7.484, 8.081], [2.111, 4.739, 6.601], [1.584, 8.25, 11.884], [8.258, 4.146, 9.062], [6.875, 0.624, 7.612], [3.033, 4.495, 7.896], [9.944, 7.774, 8.165], [7.316, 0.268, 12.908], [0.25, 3.44, 12.047], [5.924, 9.937, 7.064], [8.842, 2.826, 8.31], [9.924, 9.585, 10.048], [4.935, 7.755, 6.0], [0.576, 4.932, 7.099], [10.242, 9.147, 5.971], [1.295, 7.832, 10.302], [8.487, 10.295, 10.011], [5.812, 2.651, 9.751], [5.98, 1.523, 8.604], [9.344, 7.109, 10.684], [4.403, 8.716, 11.895], [8.921, 4.312, 10.493], [8.353, 8.146, 12.919], [1.67, 0.915, 8.828], [10.326, 1.927, 6.341], [8.086, 10.448, 8.457], [2.072, 4.18, 10.367], [3.093, 7.854, 12.385], [4.557, 1.072, 15.86], [10.091, 0.41, 20.985], [1.402, 4.702, 26.498], [8.418, 5.378, 20.933], [8.408, 6.146, 24.968], [3.14, 6.161, 20.849], [4.677, 3.508, 22.409], [1.126, 5.146, 21.268], [8.382, 1.547, 22.787], [1.577, 8.726, 21.736], [6.651, 2.311, 24.492], [10.188, 8.744, 21.104], [1.396, 2.258, 26.436], [2.608, 5.324, 16.983], [3.151, 3.554, 26.075], [1.968, 0.793, 15.99], [6.652, 3.561, 26.079], [1.58, 6.231, 22.862], [4.906, 9.952, 26.495], [6.498, 2.212, 22.348], [10.149, 7.554, 24.477], [5.209, 5.087, 21.338], [8.353, 8.836, 21.897], [0.555, 4.691, 15.115], [6.858, 7.718, 22.395], [3.026, 7.583, 22.35], [6.656, 10.281, 24.682], [8.408, 9.958, 26.493], [10.306, 2.071, 22.228], [3.156, 5.025, 24.683], [4.879, 1.005, 22.852], [3.444, 0.563, 17.443], [10.152, 10.28, 24.671], [0.175, 9.573, 16.444], [3.15, 2.304, 24.487], [6.387, 1.346, 20.513], [4.906, 0.895, 24.973], [10.155, 8.807, 26.061], [1.403, 0.892, 24.96], [10.144, 2.308, 24.481], [6.279, 9.507, 19.6], [3.843, 10.036, 19.364], [8.167, 6.242, 22.807], [8.404, 2.266, 26.444], [4.906, 6.143, 24.971], [1.452, 1.03, 22.865], [3.157, 8.806, 26.065], [6.666, 7.559, 24.486], [3.159, 7.552, 24.482], [3.157, 10.277, 24.674], [4.9, 4.704, 26.503], [10.128, 6.571, 20.788], [4.767, 4.6, 19.514], [1.405, 7.51, 26.43], [10.135, 9.018, 19.116], [10.088, 0.578, 18.926], [3.629, 5.912, 18.705], [8.415, 7.515, 26.443], [6.654, 5.031, 24.689], [6.644, 6.54, 20.792], [8.403, 0.899, 24.966], [1.404, 6.138, 24.964], [3.16, 2.116, 22.417], [4.898, 2.261, 26.448], [1.586, 3.479, 22.258], [4.91, 7.511, 26.441], [8.405, 4.709, 26.5], [10.154, 5.025, 24.679], [4.93, 6.504, 22.854], [6.66, 8.808, 26.071], [10.151, 3.555, 26.071], [1.406, 9.952, 26.485], [4.601, 7.693, 19.051], [9.813, 3.957, 21.361], [7.505, 7.469, 17.762], [5.592, 0.934, 18.139], [10.337, 0.813, 14.564], [6.575, 0.567, 19.22], [6.078, 2.071, 15.736], [7.463, 1.134, 15.86], [0.89, 5.47, 16.549], [2.139, 2.757, 19.357], [4.735, 8.678, 21.368], [1.286, 8.71, 17.691], [6.993, 3.998, 21.529], [10.286, 1.415, 17.075], [0.704, 2.256, 19.589], [0.438, 0.655, 15.881], [1.743, 7.358, 18.726], [2.056, 4.312, 19.505], [2.846, 8.979, 16.924], [7.077, 5.87, 17.522], [1.575, 10.374, 18.476], [2.743, 2.406, 18.005], [3.062, 2.124, 20.4], [5.318, 5.892, 17.346], [0.569, 7.189, 16.411], [8.033, 0.612, 18.803], [7.827, 5.434, 16.09], [7.825, 5.027, 18.912], [10.428, 4.827, 17.771], [6.158, 3.369, 16.842], [4.786, 8.977, 19.842], [6.036, 2.729, 14.187]]}, "structure_after_r2SCAN": {"cell_angstrom": [10.5, 10.5, 32.0], "elements": "Si O Si O O O O O O Si O O O O Si Si O Si O Si O O O O Si O Si Si O O Si O O Si Si Si O O O Si O Si O O O Si Si Si Si O O O O O O O O O O O Si Si O O Si O O Si O O O O O O O Hf Hf O O Hf O O O Hf O O Hf O Hf O O Hf O Hf O O Hf Hf O O Hf O O Hf O O O O Hf Hf Hf O O O O O Hf O Hf O O O O O O O O Hf Hf O O O Hf Hf Hf O O O O O O Hf Hf O O O O O O P Tc O Tc P O Tc O O O P O O O Tc O O O O O O O O O O P O", "tags": "00010100001101010001111001111001111101100101001000011001000111011110001111212111112121212121211111221211212122221112212222211211122122121222122211111111111111111111111111111111", "positions_angstrom": [[9.522, 5.212, 6.719], [1.116, 10.161, 7.93], [8.882, 2.516, 6.713], [1.516, 9.878, 11.985], [2.77, 6.05, 5.887], [8.222, 2.94, 12.698], [8.828, 3.955, 5.936], [6.67, 3.954, 9.286], [2.35, 8.626, 6.005], [1.227, 9.735, 6.34], [0.417, 7.528, 12.759], [9.146, 5.511, 12.776], [7.623, 1.512, 6.446], [4.575, 8.319, 10.343], [9.323, 7.994, 6.659], [3.39, 4.423, 9.46], [2.025, 3.406, 5.625], [4.542, 7.228, 9.17], [2.175, 1.933, 7.675], [2.672, 0.401, 11.455], [8.575, 1.187, 10.803], [0.765, 1.874, 9.822], [2.358, 1.927, 11.877], [5.944, 7.46, 8.351], [6.15, 8.318, 6.971], [4.066, 10.31, 12.025], [9.41, 7.055, 12.302], [10.276, 8.036, 9.717], [2.788, 0.315, 9.826], [8.635, 5.38, 8.087], [1.447, 2.0, 6.218], [7.394, 9.344, 10.752], [6.203, 2.102, 11.209], [7.227, 9.199, 12.368], [9.24, 4.042, 12.047], [1.334, 2.868, 11.013], [1.71, 0.561, 5.497], [4.278, 3.117, 9.769], [5.779, 8.52, 12.701], [3.375, 7.465, 6.455], [9.518, 6.581, 5.877], [7.548, 1.626, 11.996], [7.717, 8.217, 6.552], [4.245, 5.765, 9.82], [3.365, 7.484, 8.081], [2.111, 4.739, 6.601], [1.577, 8.254, 11.876], [8.258, 4.146, 9.062], [6.875, 0.624, 7.612], [3.033, 4.495, 7.896], [9.944, 7.774, 8.165], [7.303, 0.262, 12.888], [0.232, 3.421, 12.053], [5.924, 9.937, 7.064], [8.842, 2.826, 8.31], [9.924, 9.58, 10.062], [4.935, 7.755, 6.0], [0.576, 4.932, 7.099], [10.242, 9.147, 5.971], [1.294, 7.833, 10.303], [8.489, 10.291, 10.003], [5.806, 2.656, 9.738], [5.98, 1.523, 8.604], [9.346, 7.1, 10.676], [4.393, 8.72, 11.888], [8.918, 4.306, 10.498], [8.339, 8.13, 12.91], [1.67, 0.915, 8.828], [10.326, 1.927, 6.341], [8.086, 10.448, 8.457], [2.065, 4.181, 10.372], [3.084, 7.861, 12.389], [4.004, 0.866, 15.89], [9.531, 0.121, 20.954], [0.793, 4.435, 26.538], [7.83, 5.092, 20.987], [7.798, 5.88, 25.008], [2.544, 5.884, 20.881], [4.067, 3.22, 22.44], [0.545, 4.866, 21.303], [7.779, 1.253, 22.815], [0.953, 8.44, 21.797], [6.041, 2.044, 24.532], [9.614, 8.451, 21.104], [0.786, 1.991, 26.475], [2.147, 5.016, 16.969], [2.542, 3.287, 26.114], [1.439, 0.456, 16.0], [6.043, 3.294, 26.118], [0.99, 5.943, 22.894], [4.296, 9.686, 26.534], [5.894, 1.936, 22.389], [9.54, 7.287, 24.517], [4.616, 4.807, 21.397], [7.799, 8.54, 21.912], [0.334, 4.481, 14.889], [6.281, 7.443, 22.437], [2.428, 7.298, 22.397], [6.046, 10.014, 24.721], [7.799, 9.692, 26.532], [9.691, 1.784, 22.273], [2.546, 4.758, 24.722], [4.273, 0.73, 22.886], [2.897, 0.32, 17.45], [9.543, 10.013, 24.71], [-0.29, 9.17, 16.356], [2.541, 2.037, 24.526], [5.812, 1.09, 20.547], [4.296, 0.628, 25.012], [9.546, 8.541, 26.1], [0.794, 0.625, 24.999], [9.535, 2.041, 24.52], [5.669, 9.233, 19.686], [3.234, 9.77, 19.384], [7.572, 5.972, 22.848], [7.794, 1.999, 26.484], [4.296, 5.876, 25.011], [0.838, 0.756, 22.9], [2.547, 8.539, 26.104], [6.056, 7.292, 24.526], [2.55, 7.285, 24.522], [2.548, 10.01, 24.714], [4.29, 4.438, 26.542], [9.544, 6.298, 20.816], [4.176, 4.294, 19.579], [0.796, 7.244, 26.47], [9.648, 8.697, 19.034], [9.506, 0.339, 18.898], [3.082, 5.615, 18.743], [7.806, 7.248, 26.482], [6.045, 4.765, 24.728], [6.054, 6.263, 20.844], [7.794, 0.632, 25.006], [0.795, 5.872, 25.004], [2.55, 1.83, 22.446], [4.289, 1.994, 26.488], [0.982, 3.198, 22.279], [4.301, 7.245, 26.48], [7.795, 4.442, 26.539], [9.545, 4.759, 24.718], [4.329, 6.242, 22.892], [6.051, 8.542, 26.11], [9.541, 3.288, 26.11], [0.797, 9.686, 26.525], [4.008, 7.418, 19.098], [9.223, 3.665, 21.391], [6.94, 7.326, 17.804], [5.019, 0.642, 18.188], [9.867, 0.393, 14.477], [5.989, 0.276, 19.274], [5.644, 1.668, 15.71], [6.873, 0.535, 15.87], [0.464, 5.11, 16.423], [1.536, 2.498, 19.342], [4.078, 8.415, 21.402], [0.681, 8.384, 17.731], [6.399, 3.726, 21.586], [9.682, 0.978, 16.981], [0.084, 2.012, 19.483], [-0.078, 0.261, 15.814], [1.168, 6.99, 18.715], [1.452, 4.049, 19.502], [2.264, 8.693, 17.077], [6.592, 5.707, 17.562], [0.959, 10.096, 18.47], [2.184, 2.146, 18.01], [2.4, 1.848, 20.421], [4.84, 5.591, 17.434], [0.026, 6.822, 16.467], [7.452, 0.279, 18.864], [7.332, 5.278, 16.129], [7.36, 4.851, 18.935], [9.967, 4.238, 17.451], [5.872, 2.949, 16.807], [4.169, 8.71, 19.881], [5.707, 2.3, 14.159]]}, "run_times": ["melt and quench of 2 cells with the learned potential PET-MAD, 64 runs (176 atoms): 3,109 to 8,227 s each on 4 vCPUs (AMD EPYC, Intel Xeon).", "r²SCAN relaxation, 126 runs (176 atoms): 161 to 2,006 s each on 16 vCPUs (AMD EPYC, Intel Xeon).", "HSE06 single point, 3 runs (176 atoms): 823 to 1,023 s each on 16 vCPUs (AMD EPYC)."]}